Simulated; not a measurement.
{"material": "Fdd2 Y₃Ge₅(001) on P2₁/m HfTe₃(001)", "family": "joints between two conductors", "design": {"substrate": "HfTe3", "film": "Y3Ge5", "fit": 1}, "method": "One abrupt interface between two stoichiometric slabs in vacuum, at 0 K, with the film strained to the substrate. Indices are on the axes of each space group's standard setting. Each crystal was relaxed beforehand in r²SCAN+rVV10 in VASP. The learned potential PET-MAD ranked its faces and endings, and with D3 chose the arrangement, and but for magnetic metals and some other magnets set the film's thinning and inner displacements and each slab's far face, which DFT holds as they are. r²SCAN+rVV10 in our DFT code (PAW, 480 eV, dipole correction) relaxed up to 6 Å on each side of the interface, and the same atoms of each slab alone, for up to three pairs of endings. The values are those of the pair with the highest work of separation less the cost of its two cuts, which is the potential's less what the bare slabs gain in DFT.", "check_against_measurements": {"summary": "The works were compared with published values for 30 pairs. The 6 pairs of solid elements, whose values rest on estimated surface energies, were 0.27 J/m² off (root mean square), but the 24 of a metal on a carbide, nitride or boride, mostly measured as liquid drops and then raised by 28% (the median by which the solid metals' calculated surface energies exceed their liquids' measured surface tensions), were 1.3 J/m² too high on average, and their differences hardly beat predicting none (1.15 against 1.26 J/m²). The work functions of 41 faces, nearly all of elements, were 0.31 eV off, and 0.11 eV too low on average. Works between other compounds, and the distance, are unchecked. About a fifth of the library was added after this comparison: most of its magnets, ordered alloys and semimetals, every crystal of over 24 atoms, and those with Pr, Nd or a noble gas.", "properties": {"work of separation": {"bar": "missed, with an error in a change of 1.18 J/m², against a bar of 0.45 and 1.44 for predicting no change", "least_change_taken_as_resolved": "1.45 J/m²"}, "contact potential": {"bar": "missed, with an error in a change of 0.41 eV, against a bar of 0.30 and 0.82 for predicting no change", "least_change_taken_as_resolved": "0.45 eV"}}}, "warnings": ["Nothing tests how far the two crystals would react in time, or whether this interface could be grown. Other faces, endings or oxygen contents can give very different values."], "caution": "Some of these results are doubtful; see the notes after them.", "substrate": {"formula": "HfTe3", "space_group": "P2_1/m", "lattice_lengths_A": [5.902, 3.93, 10.174], "face": "(001)", "cells_in_the_ending": 1, "outer_planes_before_relaxing": "Te₂, Hf at 1.7 Å, Te at 2.8 Å", "on_the_relaxed_bare_face": "each element's outermost atom lies at a depth of 0.0 Å for Te and 1.7 Å for Hf", "bare_work_function_eV": 4.95}, "film": {"formula": "Y3Ge5", "space_group": "Fdd2", "lattice_lengths_A": [5.744, 17.311, 13.691], "face": "(001)", "cells_in_the_ending": 1, "outer_planes_before_relaxing": "Ge₂, Ge at 0.5 Å, Y₃ at 1.4 Å, Ge₂ at 2.5 Å", "on_the_relaxed_bare_face": "each element's outermost atom lies at a depth of 0.0 Å for Ge and 1.1 Å for Y", "note": "The lattice lengths are the unstrained crystal's, and the bare levels the strained film's.", "bare_work_function_eV": 4.34}, "fit": "3 cells of Y₃Ge₅(001) on 6 of HfTe₃(001), with [3-10] along [010], in 139.2 Å² and 192 atoms; the film is strained by −3.2% and −3.6% in the plane and +2.5% along its normal", "values": {"work_of_separation_J_per_m2": 0.58, "shortest_distance_across_A": 3.18, "contact_potential_eV": -0.61}, "standard_errors": {}, "definitions": {"work_of_separation_J_per_m2": "The energy to part the interface into two relaxed slabs, with the film still strained.", "shortest_distance_across_A": "The shortest distance between an atom of the substrate and one of the film.", "contact_potential_eV": "The film's work function less the substrate's, on the bare faces that join."}, "search": ["the learned potential PET-MAD, with D3's dispersion, relaxed 32 placings, and has a work of separation of 0.64 J/m² for this one", "HfTe₃ ends, before relaxing and in one cell of its face, in Te₂, Hf at 1.7 Å, Te at 2.8 Å", "Y₃Ge₅ ends, before relaxing and in one cell of its face, in Ge₂, Ge at 0.5 Å, Y₃ at 1.4 Å, Ge₂ at 2.5 Å"], "other_endings": [], "bonding": "shortest distance across 3.18 Å (Ge–Te, the film's atom first); contacts within 1.17 times their covalent radii and 0.7 Å of both atoms' shortest: Y–Te 7.2 per nm² at 3.40–3.55 Å", "structure": {"cell_A": [[11.791, 0.0, 0.0], [0.0, 11.803, 0.0], [0.0, 0.0, 46.08]], "symbols": "Te Te Hf Te Te Hf Te Te Te Te Hf Te Te Hf Te Te Te Te Hf Te Te Hf Te Te Te Te Hf Te Te Hf Te Te Te Te Hf Te Te Hf Te Te Te Te Hf Te Te Hf Te Te Te Te Hf Te Te Hf Te Te Te Te Hf Te Te Hf Te Te Te Te Hf Te Te Hf Te Te Te Te Hf Te Te Hf Te Te Te Te Hf Te Te Hf Te Te Te Te Hf Te Te Hf Te Te Ge Ge Y Y Y Ge Ge Ge Ge Ge Y Y Y Ge Ge Ge Ge Ge Y Y Y Ge Ge Ge Ge Ge Y Y Y Ge Ge Ge Ge Ge Y Y Y Ge Ge Ge Ge Ge Y Y Y Ge Ge Ge Ge Ge Y Y Y Ge Ge Ge Ge Ge Y Y Y Ge Ge Ge Ge Ge Y Y Y Ge Ge Ge Ge Ge Y Y Y Ge Ge Ge Ge Ge Y Y Y Ge Ge Ge Ge Ge Y Y Y Ge Ge Ge", "substrate_atoms": 96, "positions_from_the_learned_potential_A": [[0.99, 0.89, 6.94], [0.98, 3.73, 6.97], [2.95, 2.3, 8.62], [2.95, 5.26, 9.77], [0.98, 2.3, 10.8], [0.98, 5.26, 11.95], [2.95, 3.84, 13.6], [2.95, 0.75, 13.65], [0.98, 2.32, 16.99], [0.98, 5.14, 17.05], [2.95, 3.72, 18.69], [2.95, 0.76, 19.79], [0.98, 3.72, 20.87], [1.0, 0.77, 21.93], [2.94, 5.25, 23.8], [2.94, 2.28, 23.51], [0.99, 6.8, 6.94], [0.98, 9.63, 6.97], [2.95, 8.21, 8.62], [2.95, 11.16, 9.77], [0.98, 8.2, 10.8], [0.98, 11.16, 11.95], [2.95, 9.74, 13.6], [2.95, 6.65, 13.65], [0.98, 8.23, 16.99], [0.98, 11.04, 17.05], [2.95, 9.62, 18.69], [2.94, 6.68, 19.9], [0.99, 9.62, 20.88], [1.0, 6.69, 22.09], [2.97, 11.18, 23.68], [2.96, 8.18, 23.8], [4.92, 0.89, 6.94], [4.91, 3.73, 6.97], [6.88, 2.3, 8.62], [6.88, 5.26, 9.77], [4.91, 2.3, 10.8], [4.91, 5.26, 11.95], [6.88, 3.84, 13.6], [6.88, 0.75, 13.65], [4.91, 2.32, 16.99], [4.91, 5.14, 17.05], [6.88, 3.72, 18.69], [6.87, 0.76, 19.8], [4.91, 3.72, 20.88], [4.92, 0.78, 21.94], [6.88, 5.17, 23.69], [6.9, 2.19, 23.67], [4.92, 6.8, 6.94], [4.91, 9.63, 6.97], [6.88, 8.21, 8.62], [6.88, 11.16, 9.77], [4.91, 8.2, 10.8], [4.91, 11.16, 11.95], [6.88, 9.74, 13.6], [6.88, 6.65, 13.65], [4.91, 8.23, 16.99], [4.91, 11.04, 17.05], [6.88, 9.62, 18.69], [6.88, 6.67, 19.91], [4.91, 9.62, 20.88], [4.89, 6.67, 22.07], [6.81, 11.1, 23.67], [6.87, 8.12, 23.73], [8.85, 0.89, 6.94], [8.84, 3.73, 6.97], [10.81, 2.3, 8.62], [10.81, 5.26, 9.77], [8.84, 2.3, 10.8], [8.84, 5.26, 11.95], [10.81, 3.84, 13.6], [10.81, 0.75, 13.65], [8.84, 2.32, 16.99], [8.84, 5.14, 17.05], [10.81, 3.72, 18.69], [10.8, 0.77, 19.81], [8.85, 3.71, 20.88], [8.81, 0.74, 21.95], [10.84, 5.18, 23.77], [10.78, 2.19, 23.65], [8.85, 6.8, 6.94], [8.84, 9.63, 6.97], [10.81, 8.21, 8.62], [10.81, 11.16, 9.77], [8.84, 8.2, 10.8], [8.84, 11.16, 11.95], [10.81, 9.74, 13.6], [10.81, 6.65, 13.65], [8.84, 8.23, 16.99], [8.84, 11.04, 17.05], [10.81, 9.62, 18.69], [10.83, 6.66, 19.91], [8.84, 9.61, 20.88], [8.88, 6.66, 22.08], [10.82, 11.09, 23.55], [10.84, 8.11, 23.82], [7.01, 10.38, 39.14], [10.71, 6.64, 39.14], [4.94, 8.58, 38.12], [1.0, 8.44, 38.12], [8.87, 8.51, 37.88], [6.9, 6.55, 37.14], [6.91, 10.73, 36.69], [10.82, 6.29, 36.69], [10.91, 8.51, 35.58], [6.82, 8.51, 35.58], [8.84, 6.5, 34.5], [8.89, 10.52, 34.5], [1.01, 6.54, 34.42], [10.83, 4.58, 33.61], [10.39, 8.49, 33.07], [7.34, 8.53, 33.07], [4.98, 8.47, 32.1], [0.96, 8.56, 32.09], [6.94, 10.57, 30.87], [10.81, 6.48, 30.89], [6.94, 6.55, 30.93], [8.87, 8.54, 30.02], [5.0, 8.65, 29.64], [0.95, 8.42, 29.63], [8.85, 6.49, 28.6], [8.9, 10.54, 28.5], [10.74, 8.52, 27.2], [6.99, 8.43, 27.2], [10.85, 4.57, 27.2], [0.98, 6.56, 27.93], [8.92, 6.49, 26.18], [8.81, 10.41, 26.06], [10.94, 2.51, 39.14], [2.85, 10.57, 39.14], [8.87, 0.71, 38.12], [4.93, 0.57, 38.12], [1.01, 0.65, 37.88], [10.83, 10.48, 37.14], [10.84, 2.86, 36.69], [2.96, 10.22, 36.69], [3.05, 0.64, 35.58], [10.75, 0.64, 35.58], [0.98, 10.44, 34.5], [1.03, 2.65, 34.5], [4.94, 10.48, 34.42], [2.97, 8.51, 33.61], [2.53, 0.62, 33.07], [11.27, 0.67, 33.07], [8.91, 0.6, 32.1], [4.89, 0.69, 32.09], [10.81, 2.67, 30.96], [2.99, 10.42, 30.89], [10.78, 10.48, 30.92], [1.0, 0.63, 30.28], [8.93, 1.1, 29.28], [4.94, 0.53, 29.6], [0.91, 10.63, 28.53], [0.88, 2.45, 28.52], [2.91, 0.65, 27.22], [10.87, 0.6, 26.61], [2.98, 8.52, 27.33], [4.98, 10.48, 27.88], [1.08, 10.36, 26.12], [1.14, 2.69, 26.09], [3.08, 6.45, 39.14], [6.78, 2.7, 39.14], [1.01, 4.64, 38.12], [8.86, 4.51, 38.12], [4.94, 4.58, 37.88], [2.97, 2.61, 37.14], [2.98, 6.79, 36.69], [6.89, 2.36, 36.69], [6.98, 4.58, 35.58], [2.89, 4.57, 35.58], [4.91, 2.57, 34.5], [4.96, 6.59, 34.5], [8.87, 2.61, 34.42], [6.9, 0.64, 33.61], [6.46, 4.55, 33.07], [3.41, 4.6, 33.07], [1.05, 4.53, 32.1], [8.82, 4.62, 32.09], [2.95, 6.61, 30.91], [6.92, 2.53, 30.96], [2.97, 2.6, 30.89], [4.95, 4.56, 30.3], [1.04, 4.67, 29.62], [8.8, 4.12, 29.4], [5.02, 2.74, 28.52], [4.98, 6.43, 28.62], [6.83, 4.65, 26.98], [3.03, 4.61, 27.27], [6.86, 0.63, 26.89], [8.85, 2.6, 27.05], [4.78, 2.59, 26.07], [4.87, 6.66, 26.21]], "relaxed_positions_A": [[0.99, 0.89, 6.94], [0.98, 3.73, 6.97], [2.95, 2.3, 8.62], [2.95, 5.26, 9.77], [0.98, 2.3, 10.8], [0.98, 5.26, 11.95], [2.95, 3.84, 13.6], [2.95, 0.75, 13.65], [0.98, 2.32, 16.99], [0.98, 5.14, 17.05], [2.95, 3.72, 18.69], [2.95, 0.76, 19.79], [0.98, 3.73, 20.86], [0.98, 0.76, 21.91], [2.94, 5.25, 23.81], [2.93, 2.27, 23.43], [0.99, 6.8, 6.94], [0.98, 9.63, 6.97], [2.95, 8.21, 8.62], [2.95, 11.16, 9.77], [0.98, 8.2, 10.8], [0.98, 11.16, 11.95], [2.95, 9.74, 13.6], [2.95, 6.65, 13.65], [0.98, 8.23, 16.99], [0.98, 11.04, 17.05], [2.95, 9.62, 18.69], [2.94, 6.68, 19.9], [0.98, 9.6, 20.86], [0.98, 6.68, 22.1], [2.97, 11.19, 23.61], [2.95, 8.18, 23.77], [4.92, 0.89, 6.94], [4.91, 3.73, 6.97], [6.88, 2.3, 8.62], [6.88, 5.26, 9.77], [4.91, 2.3, 10.8], [4.91, 5.26, 11.95], [6.88, 3.84, 13.6], [6.88, 0.75, 13.65], [4.91, 2.32, 16.99], [4.91, 5.14, 17.05], [6.88, 3.72, 18.69], [6.88, 0.76, 19.8], [4.91, 3.73, 20.86], [4.92, 0.78, 21.92], [6.88, 5.16, 23.71], [6.92, 2.19, 23.61], [4.92, 6.8, 6.94], [4.91, 9.63, 6.97], [6.88, 8.21, 8.62], [6.88, 11.16, 9.77], [4.91, 8.2, 10.8], [4.91, 11.16, 11.95], [6.88, 9.74, 13.6], [6.88, 6.65, 13.65], [4.91, 8.23, 16.99], [4.91, 11.04, 17.05], [6.88, 9.62, 18.69], [6.89, 6.66, 19.9], [4.91, 9.61, 20.86], [4.91, 6.67, 22.08], [6.8, 11.1, 23.63], [6.88, 8.13, 23.74], [8.85, 0.89, 6.94], [8.84, 3.73, 6.97], [10.81, 2.3, 8.62], [10.81, 5.26, 9.77], [8.84, 2.3, 10.8], [8.84, 5.26, 11.95], [10.81, 3.84, 13.6], [10.81, 0.75, 13.65], [8.84, 2.32, 16.99], [8.84, 5.14, 17.05], [10.81, 3.72, 18.69], [10.79, 0.77, 19.8], [8.84, 3.71, 20.86], [8.82, 0.72, 21.94], [10.84, 5.15, 23.76], [10.77, 2.18, 23.6], [8.85, 6.8, 6.94], [8.84, 9.63, 6.97], [10.81, 8.21, 8.62], [10.81, 11.16, 9.77], [8.84, 8.2, 10.8], [8.84, 11.16, 11.95], [10.81, 9.74, 13.6], [10.81, 6.65, 13.65], [8.84, 8.23, 16.99], [8.84, 11.04, 17.05], [10.81, 9.62, 18.69], [10.82, 6.66, 19.91], [8.84, 9.59, 20.86], [8.86, 6.66, 22.09], [10.82, 11.08, 23.51], [10.81, 8.11, 23.82], [7.01, 10.4, 39.18], [10.72, 6.66, 39.17], [4.94, 8.6, 38.15], [1.0, 8.46, 38.15], [8.87, 8.53, 37.91], [6.9, 6.57, 37.17], [6.91, 10.75, 36.72], [10.82, 6.31, 36.72], [10.91, 8.53, 35.62], [6.82, 8.53, 35.61], [8.85, 6.52, 34.53], [8.89, 10.54, 34.53], [1.01, 6.56, 34.45], [10.83, 4.6, 33.64], [10.39, 8.51, 33.1], [7.35, 8.55, 33.1], [4.99, 8.49, 32.13], [0.96, 8.58, 32.12], [6.93, 10.59, 30.92], [10.83, 6.49, 30.93], [6.93, 6.56, 30.94], [8.87, 8.56, 30.07], [5.0, 8.67, 29.67], [0.97, 8.44, 29.67], [8.84, 6.55, 28.6], [8.92, 10.52, 28.5], [10.75, 8.53, 27.22], [6.99, 8.44, 27.25], [10.84, 4.6, 27.17], [0.99, 6.56, 28.02], [8.88, 6.49, 26.17], [8.84, 10.42, 26.07], [10.94, 2.53, 39.18], [2.86, 10.59, 39.17], [8.87, 0.73, 38.15], [4.93, 0.59, 38.15], [1.01, 0.67, 37.91], [10.83, 10.5, 37.17], [10.84, 2.88, 36.72], [2.96, 10.24, 36.72], [3.05, 0.66, 35.62], [10.75, 0.66, 35.61], [0.99, 10.45, 34.53], [1.03, 2.67, 34.53], [4.94, 10.5, 34.45], [2.97, 8.53, 33.64], [2.53, 0.64, 33.1], [11.28, 0.69, 33.1], [8.92, 0.62, 32.13], [4.89, 0.71, 32.12], [10.81, 2.68, 30.96], [3.0, 10.45, 30.91], [10.81, 10.52, 30.93], [1.01, 0.66, 30.15], [8.91, 0.99, 29.39], [4.95, 0.55, 29.63], [0.87, 10.6, 28.52], [0.91, 2.52, 28.49], [2.9, 0.65, 27.27], [10.88, 0.62, 26.63], [2.98, 8.51, 27.27], [4.97, 10.5, 27.9], [1.06, 10.35, 26.12], [1.19, 2.7, 26.06], [3.08, 6.47, 39.18], [6.79, 2.72, 39.17], [1.01, 4.66, 38.15], [8.86, 4.53, 38.15], [4.94, 4.6, 37.91], [2.97, 2.63, 37.17], [2.98, 6.81, 36.72], [6.89, 2.38, 36.72], [6.98, 4.6, 35.62], [2.89, 4.59, 35.61], [4.92, 2.59, 34.53], [4.96, 6.61, 34.53], [8.87, 2.63, 34.45], [6.9, 0.66, 33.64], [6.46, 4.57, 33.1], [3.42, 4.62, 33.1], [1.06, 4.55, 32.13], [8.82, 4.64, 32.12], [2.96, 6.62, 30.93], [6.93, 2.55, 30.95], [2.97, 2.62, 30.91], [4.95, 4.57, 30.19], [1.05, 4.67, 29.67], [8.84, 4.25, 29.49], [4.97, 2.7, 28.5], [4.98, 6.48, 28.6], [6.84, 4.64, 27.15], [3.04, 4.62, 27.29], [6.85, 0.64, 26.8], [8.85, 2.57, 27.19], [4.74, 2.59, 26.05], [4.93, 6.66, 26.19]], "largest_force_eV_per_A": 0.051}, "notes_on_the_results": {"warnings": ["The joined cell has rearranged, moving an atom of Ge in Y₃Ge₅ by 1.4 Å, and another search could end elsewhere.", "Alone, the slab of Y₃Ge₅ has rearranged, moving an atom of Ge by 1.3 Å, much as in the joined cell. Its bare levels are that slab's, and the work is measured against it."]}, "run_times": ["structure search with the learned potential PET-MAD and D3 (192 atoms): 211 s on 16 vCPUs (Intel Xeon).", "r²SCAN+rVV10 relaxation of a slab in our DFT code, 3 runs (96 to 192 atoms): 205 to 1,365 s each on 16 vCPUs (Intel Xeon).", "r²SCAN+rVV10 single point of a slab in our DFT code (192 atoms): 475 s on 60 vCPUs (AMD EPYC).", "r²SCAN+rVV10 single point of a slab in our DFT code, 2 runs (96 atoms): 363 to 405 s each on 16 vCPUs (Intel Xeon)."]}